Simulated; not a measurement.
{"formula": "K8SnSb4", "space_group": "Fd-3m", "property": "dielectric response", "method": {"name": "r²SCAN perturbation theory for the field, and r²SCAN+rVV10 finite displacements for the vibrations, at 0 K", "program": "dft", "known_error": "In our tests against measurements, in r²SCAN, electronic permittivities of main-group and closed-shell compounds were typically 4% too high (65 crystals), and static ones under 20 were 4% off (85, mostly measured at room temperature)."}, "notes": ["In our tests on crystals that have gaps under 1.5 eV and no Pb or Bi, the electronic permittivity was up to 40% off.", "The indices and the reflectance, at normal incidence, hold well below the gap and above the vibrations, and the polarisability is by Clausius and Mossotti's relation.", "Tensors have x along a and y in the plane of a and b, and a Born tensor is that of the atom at its site's listed position, with a row for each direction of the field. An element's sites are numbered in the structure's order.", "The listed frequencies are harmonic, at Γ and transverse, with each degenerate set given once. Stability away from Γ wasn't calculated.", "The values leave out spin–orbit coupling.", "The remaining notes are on the crystal's structure and ground state.", "With spin–orbit coupling a gap in r²SCAN+rVV10 is usually too narrow, so it needn't be nearer the real one than the gap without."], "caution": "Some of these results are doubtful; see the notes after them.", "structure": {"origin_choice": 2, "cell": {"a": 16.224}, "sites": [["K", "16c", 0, 0, 0], ["K", "48f", 0.3986, 0.125, 0.125], ["Sn", "8a", 0.125, 0.125, 0.125], ["Sb", "32e", 0.2283, 0.2283, 0.2283]], "relaxed_in": "r²SCAN+rVV10", "starting_structure": "a measured one from the Crystallography Open Database"}, "values": {"static_permittivity": 8.83, "electronic_permittivity": 6.12, "ionic_permittivity": 2.71, "refractive_index": 2.47, "principal_refractive_indices": [2.473, 2.473, 2.473], "birefringence": 0.0, "reflectance_below_the_gap": 0.18, "electronic_polarisability_Å3_per_formula_unit": 80.3, "static_permittivity_tensor": [[8.83, 0, 0], [0, 8.83, 0], [0, 0, 8.83]], "electronic_permittivity_tensor": [[6.12, 0, 0], [0, 6.12, 0], [0, 0, 6.12]], "born_charges_e": [{"site": "K1", "mean": 0.83, "tensor": [[0.83, 0.4, 0.4], [0.4, 0.83, 0.4], [0.4, 0.4, 0.83]]}, {"site": "K2", "mean": 0.93, "tensor": [[0.9, 0, 0], [0, 0.94, -0.5], [0, -0.5, 0.94]]}, {"site": "Sn", "mean": 1.59}, {"site": "Sb", "mean": -2.2, "tensor": [[-2.2, -0.43, -0.43], [-0.43, -2.2, -0.43], [-0.43, -0.43, -2.2]]}], "infrared_active_frequencies_cm-1": [61, 75, 90, 105, 122, 132, 166], "permittivity_that_each_adds": [0.14, 0.02, 0.34, 0.0, 2.12, 0.06, 0.03], "other_optical_frequencies_cm-1": [50, 50, 54, 64, 68, 80, 82, 84, 85, 93, 94, 97, 102, 105, 105, 115, 118, 119, 119, 133, 140, 145, 148], "highest_polar_longitudinal_frequency_cm-1": 167}, "ground_state": {"method": "r²SCAN+rVV10", "program": "dft", "energy_above_hull_meV_per_atom": 0, "magnetic_order": "none"}, "notes_on_the_results": {"notes": ["The least direct gap is only 0.50 eV in r²SCAN+rVV10, whose gaps are usually too narrow, so the electronic permittivity and the figures that grow with it may be too large. In our tests r²SCAN's ε∞ was 7% above measurement in GaAs, but 29% in Cu₂O, whose band edge has d states.", "Of the 2.71 that the ions add to the mean permittivity, 2.12 comes from the vibration at 122 cm⁻¹ (kinetic energy 58% K and 35% Sb) and 0.34 from that at 90 cm⁻¹ (59% K and 36% Sb). The lowest vibration that adds 0.1 or more is at 61 cm⁻¹ (48% K, 32% Sb and 20% Sn), and adds 0.14. The polar vibrations' mean frequency, weighted by what each adds and taken over inverse squares, is 109 cm⁻¹.", "The lowest optical vibration's kinetic energy is 64% Sb and 36% K, and the highest one's 46% Sn, 37% K and 17% Sb.", "The structure's symmetry forbids piezoelectricity.", "The remaining notes are on the crystal's structure and ground state.", "The ground state's band edges weren't searched for again with spin–orbit coupling, so its gap with that may be too wide.", "In r²SCAN+rVV10, a gap as narrow as this crystal's is often half the real one, or less."]}, "run_times": {"this_property": ["r²SCAN+rVV10 finite-difference Γ-point phonons with their ground state (26 atoms, 4×4×4 k-mesh): 7.9 min on 16 vCPUs (Intel Xeon).", "r²SCAN DFPT permittivity and Born charges with their ground state (26 atoms, 4×4×4 k-mesh, further k-points of its own for the field's response): 82 s on 16 vCPUs (AMD EPYC).", "Together these used 2.5 vCPU-hours."]}}